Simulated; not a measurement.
{"formula": "Sc2MoAg", "space_group": "P4/mmm", "property": "orbital make-up of the electronic states", "method": {"name": "r²SCAN, with Löwdin's projections of the states", "program": "our DFT code", "known_error": "In our tests on 61 crystals, our DFT code and VASP agreed within 0.05 eV on a centre and 1 point on a share nine times in ten, but another choice of orbitals often changes a share by 10 to 60% of itself, and typically moves a centre by 0.1 eV, or by 0.3 for an early metal's d and 0.7 for a metal's p."}, "notes": ["Our DFT code projects the states on free atoms' orbitals, made orthogonal by Löwdin's method, and our own script averages over energy, so counts and shares are approximate.", "A shell's centre is the mean energy of the middle 80% of its filled states, over all its element's atoms, and its marks are the means around their 10% and 90% points. Its count includes its share of the bonds, so a formally empty shell has one too.", "Energies are from the Fermi level, and states are counted down to −12 eV, or −17 for Sc 3d and Mo 4d. A shell may have gaps between its marks, so its centre is a mean and needn't be a level. Weight in a distant band can pull a mark far out, and the centre too.", "Densities of states are of both spins, and are converged to about 5%, except beside narrow peaks and in dips. Those at the Fermi level are averaged over about 0.1 eV, so beside a steep edge they take in its tail.", "The rest of the states lies in shells that aren't named, such as most elements' outer s, or in no orbital, as between the atoms. Most metals' empty p shells aren't projected on, so their neighbours' counts and shares take in part of that weight.", "The d shell of Sc is wide enough to take in part of the neighbours' states, so its weight in the filled states and at the Fermi level can be too high.", "The remaining notes are on the crystal's structure and ground state.", "r²SCAN can give a metal moments that are too large, or that the real one lacks, and can choose the wrong order."], "caution": "The crystal's structure or ground state is in some doubt; see the notes after the results.", "structure": {"cell": {"a": 3.338, "c": 6.849}, "sites": [["Sc", "2g", 0, 0, 0.2331], ["Mo", "1c", 0.5, 0.5, 0], ["Ag", "1d", 0.5, 0.5, 0.5]], "relaxed_in": "r²SCAN", "starting_structure": "a calculated one from the Alexandria database"}, "values": {"filled_shells": {"Sc 3d": {"electrons_per_atom": 1.9, "centre_eV": -1.3, "lower_mark_eV": -3.7, "upper_mark_eV": -0.2}, "Mo 4d": {"electrons_per_atom": 5.6, "centre_eV": -1.25, "lower_mark_eV": -2.5, "upper_mark_eV": -0.3}, "Ag 4d": {"electrons_per_atom": 9.8, "centre_eV": -5.27, "lower_mark_eV": -5.7, "upper_mark_eV": -4.7}}, "states_at_the_fermi_level_per_eV_per_atom": 0.81, "mean_states_per_eV_per_atom_in_ranges_from_the_fermi_level": {"−1.5 to 0 eV": 1.1, "−0.3 to 0 eV": 1.19, "0 to 0.3 eV": 0.76, "0 to 1.5 eV": 0.75}, "shares_at_the_fermi_level_percent": {"Sc 3d": 41, "Mo 4d": 39, "Ag 4d": 1, "the rest": 18}, "states_at_the_fermi_level_per_eV_per_atom_of_its_element": {"Sc 3d": 0.66, "Mo 4d": 1.26, "Ag 4d": 0.042}}, "ground_state": {"method": "r²SCAN", "program": "our DFT code", "energy_above_hull_meV_per_atom": 141, "magnetic_order": "antiferromagnetic"}, "notes_on_the_results": {"notes": ["Within 1.5 eV of the Fermi level the density of states, per eV and atom and averaged over about 0.1 eV, is highest (1.47) at −0.50 eV. It stays above half of that from −0.83 to +0.08 eV. Within 1.5 eV of the Fermi level it is lowest (0.62) at +1.20 eV.", "The remaining notes are on the crystal's structure and ground state.", "In its magnetic order, a distortion strains the crystal by up to 0.5%, which is averaged out in the structure that is given."]}, "run_times": {"this_property": ["Our DFT code, r²SCAN single point with density of states (8 atoms, 396 k-points, 2,420-point k-mesh for the density of states, spin-polarised): 68 s on 16 vCPUs (Intel Xeon)."]}}